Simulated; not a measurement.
{"fragment": "MoO2(HCl)(NH)Cl", "formula": "MoH2NO2Cl2", "face": "β-Mo₂N(001)", "about": "Part of a network of reactions for the thermal atomic layer deposition of Mo2N on itself. The slab was cut from the crystal at rev-vdW-DF2's lattice (a = 4.244, c = 7.987 Å), and is 10.3 Å thick, with its lowest 67% of atoms held and Mo and N outermost. In rev-vdW-DF2 it had the lowest surface energy of 12 endings with the film's own formula, of 8 low-index faces that aren't polar, each in its smallest cell. In rev-vdW-DF2's tests of this slab with Cl, CO and an adatom, a finer k-mesh than the energies' moved an energy of adsorption by up to 0.03 eV (1.3%), a wider cell (where the site was the same) by 0.01 eV (0.4%), and more held layers by 0.01 eV (0.6%), where the percentages are of those energies' mean size. In rev-vdW-DF2 3.5% of the bulk crystal's phonon modes are imaginary, down to 125i cm⁻¹, so it may distort, though this slab didn't. By that functional's static energies this ending would take up more N wherever the film is stable, so a lone fragment here binds to a face that would probably be partly covered. Vibrations are taken on a rigid slab, so by the reduced mass the stretch of a bond to one of its N, other than H's, can be a quarter or more too low. The film is taken to be this form of the crystal, though it may grow in another, or be amorphous.", "method": "Plane-wave PAW DFT. rev-vdW-DF2 made the structures and vibrations, from starts that learned potentials proposed, and r²SCAN+rVV10, optB88-vdW and RPBE are single points on those structures. optB88-vdW is close kin to rev-vdW-DF2, so their agreement shows little, and RPBE has no dispersion, so it binds large fragments too weakly. A star marks what is adsorbed. Each fragment is alone in its cell on a clean face, where a film that grows is crowded and rough. Energies are electronic, with no zero-point energy unless they say so. The slab is Mo72N36, with its lowest 72 atoms held, in a cell of 1.08 nm² by 27.5 Å, with a dipole correction. Its k-mesh is 2×2 shifted for structures and 3×3 shifted for energies, which are extrapolated from a Gaussian smearing of 0.2 eV. Each energy had a search for lower electronic states. rev-vdW-DF2's also tested for a magnet, and the other methods have spin only where it found one. Free molecules and solids were relaxed in rev-vdW-DF2 too, in cells and meshes of their own, and each method has one cutoff for them and the slab. Atoms count as bonded within 1.22 times the sum of their covalent radii plus 0.1 Å, and hollows of different stacking aren't told apart. Wavenumbers are with the slab held still, so by the reduced mass the stretch of a bond to one of its atoms is too low, by up to about half where that atom is much the lighter.", "search": "The learned potential PET-MAD relaxed 112 starts, which were made by docking it at random sites. It then tried 96 changes to the lowest. Another learned potential relaxed 144 more starts. DFT relaxed 3 of the proposed structures. Its state came from none of those searches' starts, but from a second search or a saddle's descent.", "known_errors": ["Against 9 binding energies of H, O and small molecules on Ru, Rh and Ir, derived from measurements, the mean absolute error was 0.33 eV (29% of the mean size) in rev-vdW-DF2, 0.49 (43%) in r²SCAN+rVV10, 0.33 (29%) in optB88-vdW and 0.29 (25%) in RPBE. In rev-vdW-DF2, all of them were too strong. RPBE's error is mostly that of NH₃ and two alkanes, which it binds too weakly or not at all. In rev-vdW-DF2, 7 differences between them of over 0.2 eV (0.61 on average) were 25% off, and 100% had the right sign. So rev-vdW-DF2 missed our pass mark (0.2 eV and 25%, with differences under 50% off and 85% right in sign). Trends between faces are barely tested. No measured case had a halogen, a precursor or a large ligand, or was on Mo or a compound.", "In all 26 whole reactions that were checked against tabulated enthalpies (of metal halides, carbonyls and RuO₄), all four methods put the way from the gaseous precursor to the film too far uphill, by a mean 1.6 to 1.9 eV a molecule (47% to 57% of the mean size). Their spread doesn't show this error, and how it's shared among the steps is unknown.", "A random 75 early fragments were searched again, about three times as hard and from another seed. In rev-vdW-DF2 that found a state over 0.1 eV lower (3% of a mean formation energy) in 6 of them, by at most 0.8 eV. The larger ones among them had had about 50 to 65 starts on PET-MAD, where later ones have 112."], "first_starts_that_became_something_else_on_PET-MAD": {"MoO2(NH)Cl* + Cl* + H*": 29, "MoO2(NH)Cl2* + H*": 20, "MoO(NH)(OH)* + 2 Cl*": 17, "MoO(NH)(OH)Cl* + Cl*": 11, "others": 32}, "formation_energy_eV": {"reaction": "Mo(solid) + 2 HCl(g) + NH3(g) + 2 H2O(g) → MoO2(HCl)(NH)Cl* + 3.5 H2(g)", "rev-vdW-DF2": -4.94, "r²SCAN+rVV10": -5.32, "optB88-vdW": -5.32, "RPBE": -2.98, "range": "2.34 eV, 50% of their mean size (0.38 eV without RPBE)", "signs": "agree"}, "in_rev-vdW-DF2": {"bonded": "Mo to 4 Mo; Cl to 1 Mo; N to 1 Mo; O to 1 Mo (×2)", "bonds_to_the_slab_Å": {"Mo1–Mo(s)": [2.72, 2.73, 2.73, 3.0], "Cl4–Mo(s)": [2.45], "N5–Mo(s)": [1.96], "O7–Mo(s)": [1.97], "O8–Mo(s)": [1.9]}, "own_bonds_Å": {"Mo1–Cl2": 2.81, "Cl2–H3": 1.31, "Mo1–Cl4": 2.57, "Mo1–N5": 1.97, "N5–H6": 1.02, "Mo1–O7": 1.88, "Mo1–O8": 1.96}, "bader_charge_e": -1.73, "bader_charges_e": {"Mo1": 1.56, "Cl2": -0.3, "H3": 0.35, "Cl4": -0.58, "N5": -1.16, "H6": 0.37, "O7": -0.98, "O8": -0.98}, "work_function_eV": {"clean": 4.15, "with_it": 4.38}, "d_band_centre_of_the_bonded_atoms_when_clean_eV": -0.3, "largest_move_of_a_slab_atom_Å": 0.19, "wavenumbers_cm-1": "42 50 102 118 120 145 177 223 234 255 266 292 335 372 410 440 511 517 629 641 676 786 2584 3403", "structure_Å": "Mo1 0.00 0.00 1.70; Cl2 0.55 0.43 4.42; H3 1.33 1.21 3.71; Cl4 -1.77 -1.81 2.17; N5 -1.54 1.22 1.86; H6 -2.19 1.52 2.60; O7 1.36 1.31 1.72; O8 1.22 -1.53 1.80; Mo(s) -1.60 -1.61 -0.27; Mo(s) 1.37 1.34 -0.25; Mo(s) -1.56 1.31 -0.10; Mo(s) 1.31 -1.58 -0.10"}, "doubts": ["Some of these results are doubtful; see the notes after them."], "notes_on_the_results": {"doubts": ["In DFT 2 of its 3 starts didn't stay whole, and the lowest of those became MoO(NH)(OH)Cl2*, so this minimum may be a high and short-lived one, whose energy is no guide to how strongly the face binds it."]}, "run_times": ["a search for a fragment's poses with the learned potential PET-MAD (116 atoms): 2,317 s on 16 vCPUs (Intel Xeon).", "relaxations with a learned potential, and not DFT (116 atoms): 32 s on one shared H100.", "rev-vdW-DF2 relaxation of a slab, 4 runs (108 to 116 atoms): 56 to 502 s each on 16 vCPUs (AMD EPYC, Intel Xeon).", "rev-vdW-DF2 single point on a slab, with a search for lower electronic states, 3 runs (108 to 116 atoms): 31 to 1,487 s each on 16 vCPUs (AMD EPYC, Intel Xeon).", "r²SCAN+rVV10 single point on a slab, with a search for lower electronic states, 2 runs (108 to 116 atoms): 227 to 263 s each on 16 vCPUs (AMD EPYC).", "optB88-vdW single point on a slab, with a search for lower electronic states, 2 runs (108 to 116 atoms): 95 to 118 s each on 16 vCPUs (AMD EPYC, Intel Xeon).", "RPBE single point on a slab, with a search for lower electronic states, 2 runs (108 to 116 atoms): 64 to 122 s each on 16 vCPUs (AMD EPYC, Intel Xeon).", "rev-vdW-DF2 force constants of an adsorbate by finite differences in the DFT code, 2 runs (116 atoms): 485 to 781 s each on 16 vCPUs (Intel Xeon)."]}